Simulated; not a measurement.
{"formula": "ZnTe", "space_group": "F-43m", "property": "phonon-limited carrier mobility", "of": {"carriers": "electrons"}, "method": {"name": "Iterated Boltzmann equation with all phonons and electron–phonon matrix elements in PBEsol at the structure given, dipoles and quadrupoles included, on bands that our own script fitted to HSE06's, with spin–orbit coupling in the bands but not in the permittivities", "program": "ABINIT 10.8.3, and our DFT code for HSE06's bands", "known_error": "It leaves out defects, dopants and two-phonon scattering, and in our tests on ten mobilities it gave 0.7 to 3.2 times the measured value, and typically 1.7 times."}, "notes": ["The remaining notes are on the crystal's structure and ground state.", "The gap in r²SCAN+rVV10 is typically 20 to 30% too narrow, by our tests.", "With spin–orbit coupling a gap in r²SCAN+rVV10 is usually too narrow, so it needn't be nearer the real one than the gap without."], "caution": "Some of these results are doubtful; see the notes after them.", "values": {"drift_mobility_300K_cm2_per_V_s": 1300, "weighted_mobility_300K_cm2_per_V_s": 54, "diffusion_coefficient_300K_cm2_per_s": 34, "momentum_relaxation_time_300K_fs": 95, "acoustic_branches_share_of_resistance_to_nearest_5_percent": 5, "conductivity_mass_300K_in_electron_masses": 0.13, "density_of_states_mass_of_all_valleys_300K_in_electron_masses": 0.12, "effective_density_of_states_300K_1e19_per_cm3": 0.1, "modelled_seebeck_coefficient_at_1e18_per_cm3_300K_microvolt_per_K": -200, "modelled_highest_power_factor_300K_microwatt_per_cm_K2": 8.7, "electronic_permittivity": 7.5, "static_permittivity": 10.0, "highest_phonon_energy_meV": 26}, "structure": {"cell": {"a": 6.082}, "sites": [["Zn", "4a", 0, 0, 0], ["Te", "4c", 0.25, 0.25, 0.25]], "relaxed_in": "r²SCAN+rVV10", "starting_structure": "a measured one from the Crystallography Open Database"}, "measured": ["The measured electron mass is 0.13 mₑ (quoted by Karazhanov et al., arXiv:cond-mat/0608107, 2006).", "The measured static permittivity is 10.1, at 300 K (quoted by Li, Journal of Physical and Chemical Reference Data, 1984).", "The measured electronic permittivity is 7.28, at 300 K, from the refractive index (quoted by Li, Journal of Physical and Chemical Reference Data, 1984).", "A static permittivity can change greatly with temperature where a phonon is soft."], "ground_state": {"method": "r²SCAN+rVV10", "program": "our DFT code", "energy_above_hull_meV_per_atom": 0, "magnetic_order": "none"}, "notes_on_the_results": {"notes": ["The electrons lie in one valley at Γ. The band's next minimum is 0.38 eV further from the gap, in four valleys at L.", "The permittivities are PBEsol's, with its gap widened by 1.10 eV, as much as HSE06 widens it between PBEsol's edges. 1/ε∞ − 1/ε₀, together with the polar phonons' energy, sets how strongly those of long wavelength scatter. At shorter wavelengths the scattering keeps more of PBEsol's own screening.", "The Seebeck coefficient and the power factor are from a model with these carriers alone, in which the conductivity is a power of the energy, fitted to the Boltzmann equation's solution. The power factor is the highest within the doping that the model covers, at about 2 × 10¹⁸ per cm³. The model leaves out scattering by dopants, screening by their carriers, and phonon drag. In our tests on 19 samples of seven crystals, within the doping that it covers, it gave 0.3 to 1.4 times the measured Seebeck coefficients, and typically 0.8 times. It gave 1.2 to 6 times four measured power factors. With a third as many wavevectors the power factor is 11% higher.", "With PBEsol's own bands (conductivity mass 0.086 mₑ) and electronic permittivity (9.3), the mobility would be about 2.5 times as high. With a third as many wavevectors for the carriers, the mobility is 8% higher.", "PBEsol's direct gap at the edge is only 0.92 eV, so it mixes the valence and conduction states too much, which tends to make the mobility too high."]}, "run_times": {"this_property": ["ABINIT, PBEsol search for band valleys with its ground state (2 atoms, bands with spin–orbit coupling): 3.3 min on 32 vCPUs (AMD EPYC).", "ABINIT, PBEsol DFPT electron–phonon coupling with its ground state and iterative Boltzmann mobilities (2 atoms, 4×4×4 q-mesh, k-meshes up to 134×134×134 near the band edge, bands with spin–orbit coupling): 43 min on 32 vCPUs (AMD EPYC)."]}}